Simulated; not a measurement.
{"subject": "Segregation of B to the coincidence interface of Ru(0001) with Ta-terminated WC-type TaN(0001)", "series": ["Guests at the coincidence interface of Ru(0001) with Ta-terminated WC-type TaN(0001), in which the guest changes", "B at the interfaces of Ru (hcp), in which the other material or the faces that meet changes"], "method": "Plane-wave PAW r²SCAN, at a cutoff of 510 eV, with no spin–orbit coupling, zero-point energy or entropy. The periodic cell has 187 sites and one guest for every 1.01 nm² of the interface, 10.8 Å from its images. Its size is fixed, and its second interface, whose atoms are held, is 13.0 Å away across the Ru. The learned potential PET-MAD proposed forms at the interface from 72 starts. r²SCAN relaxed 6 of those forms, mostly the likeliest to be lowest. The perfect crystal, in a cell of 96 sites, was searched likewise. The starts had the guest both on sites and in holes, and an atom that it replaces goes to the perfect crystal. A guest beside a vacancy wasn't tried, and a large one may lie lower there. Nor was it tried on the sites of the TaN or inside that, where it may lie lower. Relaxations ran to 0.015 eV/Å, looser than the program's default, on 4 k-points with a Gaussian smearing of 0.25 eV. Each energy is a single point on 25 k-points, at a smearing of 0.15 eV, with a search for lower electronic states, extrapolated to no smearing. In those the program solves a few k-points and interpolates to the rest, which isn't its default, and the search's trials take a coarser mesh. The other cells' meshes are about as dense. The other methods are such single points on r²SCAN's lowest structures, scaled to their own volume of Ru: PBEsol (480 eV, lengths × 0.9954) and RPBE (480 eV, lengths × 1.0116). Neighbours are an element's atoms up to 1.25 times as far as its nearest. A segregation energy is a form's energy less that of the guest's lowest form in the perfect crystal, so a negative one means that the interface binds it. Whether the guest would dissolve or precipitate isn't tested.", "known_errors": "In our tests on 6 cases at interfaces, twice the area moved the lowest segregation energy by 0.04 eV on average (8% of the mean size, and at most 0.11 eV), and the change in the work of separation by 0.07 eV on average (8% of the mean size, and at most 0.18 eV). Harder searches on other potentials found a form over 0.05 eV lower, in the bulk or at the interface, in none of 20 random cases, and on the faces in 4 of 20. None of those tests had a compound wire or SiO2. ", "lab_check": "Too few measurements could be compared to pass or fail our segregation energies at interfaces. Against the only one, a loosely measured enthalpy at Al's interface with Al₂O₃, r²SCAN bound the guest too weakly, by 57% of the measured size.", "clean_interface": {"method": "r²SCAN", "surface_cells_of_wire_and_partner": [16, 13], "angle_between_their_shortest_lattice_vectors_deg": 13.9, "wire_strain_percent": 0, "partner_principal_strains_percent": [2.2, 2.2], "wire_thickness_A": 13.0, "partner_thickness_A": 10.9, "wire_atoms_in_a_full_layer": 16, "wire_atoms_added_at_the_interface": 0, "wires_outer_layers": [{"atoms": 16, "spacing_from_the_partners_first_layer_A": 2.29}], "pairs_across_the_interface": {"Ru-N": {"shortest_A": 3.73}, "Ru-Ta": {"shortest_A": 2.5, "within_3.79_A": {"pairs_per_nm2": 53.3, "mean_A": 3.03}}}, "work_of_separation_J_m2": 5.61, "work_of_parting_one_layer_within_the_wire_J_m2": 4.87, "found_by": "learned potentials' searches over translations and the number of the wire's atoms, with the lowest forms relaxed in r²SCAN. The orientation and termination were chosen, and the interface was kept sharp."}, "in_the_perfect_crystal": [{"form": "interstitial", "r²SCAN": {"nearest_site_of_the_clean_cell_A": 1.89, "guest_to_neighbours_A": {"Ru": [2.02, 2.02, 2.02, 2.02, 2.02, 2.02]}, "guest_Voronoi_volume_A3": 8.2, "largest_move_of_the_host_A": 0.13, "guest_Bader_charge_e": -0.12}}, {"form": "in place of Ru", "r²SCAN": {"site_without_the_guest": {"neighbours": "12 Ru at a mean 2.67 Å", "Voronoi_volume_A3": 13.5}, "guest_off_that_site_A": 0.63, "guest_to_neighbours_A": {"Ru": [2.19, 2.2, 2.45, 2.46, 2.48, 2.48]}, "guest_Voronoi_volume_A3": 12.8, "largest_move_of_the_host_A": 0.06, "guest_Bader_charge_e": -0.16, "above_the_lowest_eV": 1.07}}], "at_the_interface": [{"form": "interstitial, on the plane", "such_places_per_nm2": 0.99, "r²SCAN": {"nearest_site_of_the_clean_cell_A": 1.91, "guest_to_neighbours_A": {"Ru": [2.03, 2.03, 2.03], "Ta": [2.26, 2.26, 2.26]}, "guest_Voronoi_volume_A3": 10.4, "largest_move_of_the_host_A": 0.14, "guest_Bader_charge_e": -0.71, "segregation_energy_eV": -1.73}}, {"form": "interstitial, on the plane", "such_places_per_nm2": 2.96, "r²SCAN": {"nearest_site_of_the_clean_cell_A": 1.72, "guest_to_neighbours_A": {"Ru": [1.98, 1.99, 2.16], "Ta": [2.2, 2.22, 2.41]}, "guest_Voronoi_volume_A3": 10.2, "largest_move_of_the_host_A": 0.33, "guest_Bader_charge_e": -0.67, "segregation_energy_eV": -0.99}}, {"form": "interstitial, on the plane", "such_places_per_nm2": 2.96, "r²SCAN": {"nearest_site_of_the_clean_cell_A": 1.75, "guest_to_neighbours_A": {"Ru": [1.95, 2.01, 2.04], "Ta": [2.14, 2.22, 2.23]}, "guest_Voronoi_volume_A3": 9.3, "largest_move_of_the_host_A": 0.23, "guest_Bader_charge_e": -0.81, "segregation_energy_eV": -0.92}}, {"form": "interstitial, 0.2 Å from the plane", "such_places_per_nm2": 2.96, "r²SCAN": {"nearest_site_of_the_clean_cell_A": 1.71, "guest_to_neighbours_A": {"Ru": [1.96, 1.98, 2.06], "Ta": [2.19, 2.19, 2.33]}, "guest_Voronoi_volume_A3": 9.4, "largest_move_of_the_host_A": 0.25, "guest_Bader_charge_e": -0.65, "segregation_energy_eV": -0.91}}, {"form": "in place of Ru, 1.2 Å from the plane", "such_places_per_nm2": 2.96, "r²SCAN": {"site_without_the_guest": {"neighbours": "1 Ta at a mean 2.50 Å and 9 Ru at a mean 2.66 Å", "Voronoi_volume_A3": 14.2}, "guest_off_that_site_A": 0.48, "guest_to_neighbours_A": {"Ru": [2.22, 2.3, 2.36, 2.36, 2.49, 2.52, 2.78], "Ta": [2.48]}, "guest_Voronoi_volume_A3": 11.9, "largest_move_of_the_host_A": 0.52, "guest_Bader_charge_e": -0.41, "segregation_energy_eV": -0.77}}, {"form": "interstitial, on the plane", "such_places_per_nm2": 2.96, "r²SCAN": {"nearest_site_of_the_clean_cell_A": 1.48, "guest_to_neighbours_A": {"Ru": [1.96, 2.05, 2.09], "Ta": [2.18, 2.29, 2.32]}, "guest_Voronoi_volume_A3": 10.4, "largest_move_of_the_host_A": 0.49, "guest_Bader_charge_e": -0.7, "segregation_energy_eV": -0.76}}], "lowest_form": {"segregation_energy_eV": {"r²SCAN": -1.73, "PBEsol": -1.73, "RPBE": -1.59}, "agreement": "The methods agree on the sign. In r²SCAN, PBEsol and RPBE the interface binds the guest. They span 0.14 eV, or 8% of the largest."}, "cohesion": {"method": "The cell is parted between its two materials by 13 Å of vacuum, with a dipole correction, and relaxed. The change in the work of separation is the guest's energy on the faces less that in its lowest form at the interface (Rice and Wang's measure), so a positive one strengthens it and a negative one embrittles it. This is ideal brittle parting, with no plasticity, and it matters only as far as the guest gathers there. r²SCAN relaxed 3 of the potential's forms on the faces. The two materials stay joined at the cell's second interface.", "lab_check": "This sort missed its lab check, of the sign of a guest's effect on adhesion. With the guest in the lowest form that counted on either face, r²SCAN (in some cases r²SCAN+rVV10) had the right sign in 12 of 13 cases where it lowers a measured adhesion, and in 6 of 11 where it raises one (3 of 11 before we found values on oxides' faces unsound, and stopped counting them). With the guest kept on the wire's face those were 9 of 13 and 9 of 11. Most of the measurements are loose, and a bare face can be far more reactive than a real one.", "doubts": ["Some of these results are doubtful; see the notes after them."], "with_the_guest_on_the_face_of_the_wire": {"form": "added, 1.2 Å beyond the outermost plane of the face of Ru", "r²SCAN": {"guest_to_neighbours_A": {"Ru": [2.01, 2.01, 2.01]}, "largest_move_of_the_host_A": 0.12, "guest_Bader_charge_e": 0.02, "change_in_work_function_eV": 0.13, "segregation_energy_eV": -1.21}, "change_in_work_of_separation_eV_per_guest": {"r²SCAN": 0.52, "PBEsol": 0.57, "RPBE": 0.62}, "at_this_coverage": {"r²SCAN": {"J_m2": 0.08, "percent_of_the_clean_work": 1.5}}, "agreement": "The methods agree on the sign. In r²SCAN, PBEsol and RPBE it raises the work of this parting, which isn't the easiest. They span 0.10 eV, or 16% of the largest."}, "with_the_guest_on_the_face_of_the_other_material": {"form": "added, 1.3 Å beyond the outermost plane of the face of TaN", "r²SCAN": {"guest_to_neighbours_A": {"Ta": [2.18, 2.18, 2.18]}, "largest_move_of_the_host_A": 0.06, "guest_Bader_charge_e": -1.29, "change_in_work_function_eV": 0.04, "segregation_energy_eV": -1.38}, "change_in_work_of_separation_eV_per_guest": {"r²SCAN": 0.35, "PBEsol": 0.68, "RPBE": 0.44}, "at_this_coverage": {"r²SCAN": {"J_m2": 0.06, "percent_of_the_clean_work": 1.0}}, "agreement": "The methods agree on the sign. In r²SCAN, PBEsol and RPBE it raises the work of separation of the interface. They span 0.33 eV, or 49% of the largest."}, "notes_on_the_results": {"doubts": ["In r²SCAN, on the faces, the cell without the guest is magnetic, which may be an artefact.", "The clean Ru parts more easily within itself, so this isn't where the joint would break, and its own atoms may also gain by staying on the other face."]}}, "structure": {"about": "The lowest form at the interface, relaxed in r²SCAN, in Å, from the guest outwards. The interface is normal to z.", "cell": [[10.817, 0.0, 0.0], [-5.409, 9.368, 0.0], [-5.409, 3.123, 23.869]], "atoms": "B 0.00 0.00 0.00; Ru -1.37 0.87 -1.22; Ru -0.07 -1.62 -1.22; Ru 1.44 0.75 -1.22; Ta 1.27 1.36 1.28; Ta 0.54 -1.78 1.28; Ta -1.81 0.43 1.28; N 1.68 -0.46 2.71; N -1.24 -1.22 2.71; N -0.44 1.68 2.71; Ru 0.00 0.00 -3.29; Ru 0.10 3.14 -1.05; Ru -2.77 -1.49 -1.06; Ru 2.67 -1.66 -1.05; Ta 3.34 -0.89 1.25; Ta -2.45 -2.45 1.25; Ta -0.90 3.35 1.25; Ru -3.96 0.86 -0.99; Ru 1.24 -3.86 -0.98; Ru 2.72 3.00 -0.98; Ru 1.38 2.33 -3.23; Ru 1.33 -2.36 -3.23; Ru -2.71 0.03 -3.23; Ru -1.33 2.41 -3.23; Ru 2.75 -0.05 -3.23; Ru -1.42 -2.36 -3.23; Ru -2.65 3.18 -1.02; Ru -1.43 -3.89 -1.02; Ru 4.08 0.70 -1.02; N 0.85 -3.40 2.75; N 2.51 2.44 2.75; N -3.37 0.96 2.75; Ta 0.42 -1.68 4.13; Ta 1.24 1.21 4.13; Ta -1.67 0.47 4.13; Ta -3.80 2.63 1.26; Ta 2.54 -3.88 1.25; Ta 2.09 4.14 1.25; Ta -4.64 -0.26 1.25; N 3.75 -2.63 2.71; N -4.16 -1.93 2.71; N 0.40 4.57 2.71; N 4.58 0.27 2.74; N -2.06 -4.10 2.74; N -2.52 3.83 2.74; Ta 3.33 -0.95 4.13; Ta -2.49 -2.41 4.13; Ta -0.84 3.36 4.13; Ru 1.37 0.77 -5.34; Ru -0.02 -1.57 -5.34; Ru -1.35 0.80 -5.34; Ru 4.05 -2.35 -3.18; Ru -4.05 2.37 -3.18; Ru -0.03 -4.69 -3.18; Ru 4.08 2.32 -3.18; Ru 5.41 -1.60 -1.02; Ru 4.09 -3.88 -1.02; N 1.66 -0.47 5.57; N -1.24 -1.20 5.57; N -0.42 1.68 5.57; Ta 2.50 -3.84 4.13; Ta 2.08 4.09 4.13; Ta -4.58 -0.25 4.13; Ta -3.75 2.64 4.14; Ru 2.70 -1.57 -5.34; Ru -2.71 -1.55 -5.34; Ru 0.01 3.13 -5.34; Ru 2.68 -4.67 -3.17; Ru 5.43 0.01 -3.17; Ru -5.41 3.12 -1.00; Ta 5.41 -3.12 1.27; N 0.84 -3.36 5.57; N 2.48 2.41 5.57; N -3.33 0.95 5.57; Ru 1.33 -3.91 -5.30; Ru 2.72 3.11 -5.30; Ru -4.05 0.80 -5.30; Ru 4.07 0.78 -5.30; Ru -2.71 3.14 -5.30; Ru -1.36 -3.92 -5.30; N -5.41 3.12 2.76; Ta -6.64 1.97 1.26; N 3.75 -2.63 5.57; N -2.50 3.84 5.57; N 0.41 4.56 5.57; N -4.16 -1.93 5.57; Ta 1.24 1.21 7.01; Ta 0.42 -1.68 7.01; Ta -1.67 0.47 7.01; Ta 5.41 -3.12 4.13; Ru 0.00 0.00 -7.50; Ta -5.79 4.77 1.26; Ru 5.41 -1.56 -5.29; Ru 4.05 -3.91 -5.29; Ta 3.33 -0.95 7.00; Ta -2.49 -2.41 7.00; Ta -0.84 3.36 7.00; Ru 6.76 -2.33 -3.18; Ru 6.73 -3.88 -1.02; Ru 5.42 -4.68 -3.18; Ru 1.35 2.33 -7.47; Ru 1.34 -2.34 -7.47; Ru -2.70 0.01 -7.47; Ru 2.72 0.01 -7.47; Ru -1.35 -2.35 -7.47; Ru -1.36 2.35 -7.47; Ta -6.66 1.93 4.14; Ru -5.41 3.12 -5.31; Ta -3.75 2.64 6.99; N -5.41 3.12 5.56; Ta -4.57 -0.25 7.00; N -6.24 0.24 5.57; N 1.67 -0.45 8.43; N -1.23 -1.23 8.43; N -0.45 1.68 8.43; Ta -5.82 4.80 4.14; Ru 4.06 -2.33 -7.43; Ru 4.06 2.33 -7.47; Ru -0.01 -4.69 -7.47; Ru -4.05 2.35 -7.47; N 0.85 -3.37 8.39; N 2.49 2.43 8.39; N -3.35 0.95 8.39; Ru 2.68 -4.67 -7.45; Ru 5.42 0.01 -7.45; Ta -2.91 5.53 7.00; Ta 5.41 -3.12 7.01; Ru 6.77 -3.90 -5.29; N -2.52 3.84 8.39; N 3.75 -2.63 8.42; N 0.40 4.56 8.42; N -4.15 -1.93 8.42; Ru 1.36 0.78 -9.61; Ru -1.36 0.79 -9.61; Ru 0.00 -1.57 -9.61; Ta -6.66 1.93 6.99; Ru 8.11 -4.71 -3.17; Ta 0.52 -1.72 9.88; Ta 1.23 1.32 9.88; Ta -1.75 0.41 9.88; Ru 2.71 -1.54 -9.56; Ru -2.69 -1.58 -9.56; Ru -0.02 3.12 -9.56; Ta -5.82 4.81 6.99; Ru 5.40 -4.68 -7.43; Ru 6.77 -2.35 -7.43; Ru 2.71 3.09 -9.57; Ru 1.32 -3.89 -9.57; Ru -4.04 0.80 -9.57; N -5.41 3.12 8.37; Ru -1.38 -3.94 -9.58; Ru 4.10 0.78 -9.58; Ru -2.72 3.16 -9.58; N -6.23 0.27 8.39; Ta 3.34 -0.88 9.88; Ta -2.44 -2.46 9.88; Ta -0.91 3.34 9.88; N -7.49 5.29 5.56; Ta -3.80 2.62 9.84; Ta -4.62 -0.25 9.88; Ru 4.02 -3.88 -9.52; Ru 5.45 -1.54 -9.52; Ru -5.41 3.12 -9.60; Ta -2.88 5.50 9.88; Ta 5.41 -3.12 9.88; Ru 0.00 0.00 -11.74; Ta -8.75 4.08 7.00; Ru 8.11 -4.71 -7.45; Ru 1.41 -2.24 -11.73; Ru 1.24 2.34 -11.73; Ru -2.65 -0.10 -11.73; Ru 2.73 0.02 -11.73; Ru -1.35 -2.38 -11.73; Ru -1.39 2.35 -11.73; Ta -6.65 1.98 9.84; Ru 6.76 -3.95 -9.52; Ta -5.78 4.77 9.84; N -7.47 5.27 8.39; Ru 4.13 -2.27 -11.58; Ru 4.09 2.32 -11.76; Ru -0.04 -4.70 -11.76; Ru -4.05 2.39 -11.76; Ru 2.66 -4.55 -11.72; Ru 5.54 -0.03 -11.72; Ru 5.31 -4.66 -11.58; Ru 6.79 -2.44 -11.58; Ta -8.73 4.12 9.88; Ru 8.02 -4.78 -11.72"}, "run_times": ["relaxations with the learned potential PET-MAD, which propose the guest's sites, 3 runs (96 to 187 atoms): 93 to 537 s each on 16 vCPUs (AMD EPYC).", "r²SCAN relaxation, 3 runs (96 to 97 atoms): 80 to 240 s each on 8 vCPUs (AMD EPYC, Intel Xeon).", "r²SCAN single point, with a search for lower electronic states, in the DFT code, 3 runs (96 to 97 atoms): 664 to 714 s each on 8 vCPUs (AMD EPYC).", "PBEsol stresses of the perfect crystal, for its lattice, in the DFT code (2 atoms): 13 s on 16 vCPUs (AMD EPYC).", "PBEsol single point, with a search for lower electronic states, in the DFT code, 2 runs (96 to 97 atoms): 567 to 578 s each on 8 vCPUs (AMD EPYC, Intel Xeon).", "RPBE stresses of the perfect crystal, for its lattice, in the DFT code (2 atoms): 13 s on 16 vCPUs (AMD EPYC).", "RPBE single point, with a search for lower electronic states, in the DFT code, 2 runs (96 to 97 atoms): 588 to 767 s each on 8 vCPUs (AMD EPYC, Intel Xeon).", "r²SCAN relaxation, 10 runs (187 to 188 atoms): 306 to 933 s each on 16 vCPUs (AMD EPYC, Intel Xeon).", "r²SCAN single point, with a search for lower electronic states, in the DFT code (187 atoms): 2,595 s on 16 vCPUs (AMD EPYC).", "r²SCAN single point, with a search for lower electronic states, in the DFT code, 9 runs (187 to 188 atoms): 87 to 308 s each on one H200.", "PBEsol single point, with a search for lower electronic states, in the DFT code, 5 runs (187 to 188 atoms): 41 to 62 s each on one H200.", "RPBE single point, with a search for lower electronic states, in the DFT code, 5 runs (187 to 188 atoms): 46 to 71 s each on one H200.", "r²SCAN relaxation, 5 runs (187 to 188 atoms): 22 to 28 s each on one H200."]}